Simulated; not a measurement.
{"formula": "AlAsO3", "space_group": "R-3", "property": "phonon spectrum", "method": {"name": "harmonic phonons by finite displacements in r²SCAN+rVV10", "program": "The DFT code for the forces and phonopy 4.13 for the interpolation, with our own scripts for the force constants and sums", "known_error": "In our tests of r²SCAN on insulators without moments, the highest optical frequency at Γ, without any longitudinal shift, was typically 1.3% from the measured one (91 crystals) and the entropy at 298 K 1.2% (62), with nine in ten within about 6 and 4%, but one soft polar mode was 30% too low."}, "notes": ["The force constants are from frozen waves at 4 distinct wavevectors, on a superlattice that is at least 9 Å across.", "The LO–TO splitting is from Born charges and ε∞ found by perturbation theory with r²SCAN.", "The optical frequencies at Γ are without the shift of the longitudinal modes.", "The sums over the modes are given whether or not the crystal survives to each temperature, and leave out anharmonicity and thermal expansion.", "An instability between the calculated wavevectors could be missed, as could a weak one to a uniform strain.", "The Debye temperature is that of a Debye spectrum with the same mean frequency, and can lie far from the usual one, which rests on the sound waves.", "The dispersion's lines are in the reciprocal axes of the conventional cell, and run from Γ up to the wave that doubles the primitive cell. A point with * is interpolated, which is least sure for the lowest branches, and can make a real mode imaginary. At ζ = 0 the longitudinal modes have their shift for that direction. On a superlattice under 10 Å across, a low mode with * can be off by half or more, as one was in our test of HfVGe. Here the interpolation may well make the lowest modes too soft.", "Wavevectors q are in the reciprocal axes of the conventional cell.", "The remaining notes are on the crystal's structure and ground state.", "The gap in r²SCAN+rVV10 is typically 20 to 30% too narrow, by our tests."], "caution": "Some of these results are doubtful; see the notes after them.", "values": {"has_imaginary_modes": false, "highest_frequency_cm-1": 854, "optical_frequencies_at_gamma_cm-1": [192, 192, 262, 281, 286, 286, 303, 303, 330, 410, 410, 472, 472, 498, 536, 536, 536, 555, 559, 559, 580, 580, 598, 693, 693, 725, 811], "highest_longitudinal_frequency_at_gamma_cm-1": 854, "frequencies_at_zone_boundary_cm-1": {"q = (0, 0, 3/2)": [26, 26, 47, 191, 191, 261, 281, 287, 287, 300, 300, 351, 410, 410, 472, 472, 499, 537, 537, 545, 555, 561, 561, 580, 580, 598, 693, 693, 815, 852], "q = (0, 1/2, 1)": [102, 143, 189, 202, 206, 213, 227, 281, 290, 303, 334, 341, 410, 419, 440, 453, 480, 482, 521, 554, 566, 571, 574, 590, 600, 616, 737, 764, 780, 796], "q = (1/2, 0, 1/2)": [105, 138, 188, 203, 207, 217, 227, 280, 291, 298, 334, 335, 408, 419, 440, 452, 480, 481, 522, 553, 568, 571, 574, 584, 598, 615, 744, 773, 785, 790]}, "dispersion_cm-1": {"(ζ, 0, 0)": {"ζ = 0": [0, 0, 0, 192, 192, 262, 281, 286, 286, 303, 307, 330, 410, 422, 472, 472, 498, 536, 536, 536, 555, 559, 579, 580, 598, 693, 693, 725, 811, 814], "ζ = 3/4*": [50, 105, 148, 198, 205, 238, 244, 288, 291, 310, 319, 330, 393, 407, 470, 487, 496, 510, 517, 541, 559, 573, 574, 592, 609, 628, 703, 719, 805, 814], "ζ = 3/2": [102, 143, 189, 202, 206, 213, 227, 281, 290, 303, 334, 341, 410, 419, 440, 453, 480, 482, 521, 554, 566, 571, 574, 590, 600, 616, 737, 764, 780, 796]}, "(ζ, ζ, 0)": {"ζ = 0": [0, 0, 0, 192, 192, 262, 281, 286, 286, 303, 307, 330, 410, 422, 472, 472, 498, 536, 536, 536, 555, 559, 579, 580, 598, 693, 693, 725, 811, 814], "ζ = 1/3*": [135, 136, 183, 186, 197, 222, 238, 240, 241, 332, 368, 370, 421, 422, 441, 443, 447, 480, 526, 529, 545, 585, 589, 593, 611, 613, 751, 767, 770, 791], "ζ = 1/2": [102, 143, 189, 202, 206, 213, 227, 281, 290, 303, 334, 341, 410, 419, 440, 453, 480, 482, 521, 554, 566, 571, 574, 590, 600, 616, 737, 764, 780, 796]}, "(0, 0, ζ)": {"ζ = 0": [0, 0, 0, 192, 192, 262, 281, 286, 286, 303, 303, 353, 410, 410, 472, 472, 498, 536, 536, 550, 555, 559, 559, 580, 580, 598, 693, 693, 811, 854], "ζ = 3/4*": [18, 18, 33, 192, 192, 261, 281, 287, 287, 302, 302, 352, 410, 410, 472, 472, 498, 537, 537, 547, 555, 560, 560, 580, 580, 598, 693, 693, 813, 853], "ζ = 3/2": [26, 26, 47, 191, 191, 261, 281, 287, 287, 300, 300, 351, 410, 410, 472, 472, 499, 537, 537, 545, 555, 561, 561, 580, 580, 598, 693, 693, 815, 852]}}, "density_of_states": {"bin_width_cm-1": 50, "percent_of_modes": [1, 2, 4, 6, 9, 7, 9, 2, 7, 10, 8, 14, 6, 1, 4, 6, 3, 0]}, "mean_frequency_cm-1": 438, "mean_frequency_by_element_cm-1": {"Al": 436, "As": 250, "O": 501}, "debye_temperature_of_the_mean_frequency_K": 840, "widest_gap_cm-1": 17, "branch_groups": [{"branches": 12, "range_cm-1": [0, 372], "kinetic_energy_percent": {"As": 43, "O": 40, "Al": 17}}, {"branches": 18, "range_cm-1": [389, 854], "kinetic_energy_percent": {"O": 73, "Al": 22}}], "zero_point_energy_meV_per_atom": 81.5, "vibrational_free_energy_meV_per_atom": {"50 K": 81, "100 K": 80, "200 K": 75, "298 K": 63, "600 K": -6, "1000 K": -151}, "vibrational_entropy_J_per_K_mol_atoms": {"50 K": 0.8, "100 K": 2.8, "200 K": 8.6, "298 K": 14.5, "600 K": 28.6, "1000 K": 40.5}, "isochoric_heat_capacity_J_per_K_mol_atoms": {"50 K": 1.4, "100 K": 5.0, "200 K": 12.4, "298 K": 17.1, "600 K": 22.4, "1000 K": 24.0}, "isochoric_specific_heat_at_298_K_J_per_g_K": 0.572, "mean_on_site_force_constant_N_per_m": {"Al": 344, "As": 388, "O": 269}, "rms_displacement_along_one_axis_at_298_K_Å": null, "rms_displacement_along_one_axis_at_0_K_Å": null, "rms_displacement_by_axis_at_298_K_Å": null}, "structure": {"cell": {"a": 4.748, "c": 18.953}, "sites": [["Al", "6c", 0, 0, 0.1668], ["As", "6c", 0, 0, 0.4013], ["O", "18f", 0.0004, 0.3375, 0.5548]], "relaxed_in": "r²SCAN+rVV10", "starting_structure": "a calculated one from the Alexandria database"}, "ground_state": {"method": "r²SCAN+rVV10", "program": "dft", "energy_above_hull_meV_per_atom": 1, "magnetic_order": "none"}, "notes_on_the_results": {"notes": ["No mode is imaginary at the wavevectors that were calculated. Between them the interpolation dips to 13i cm⁻¹ in a few modes, which is probably its own error. Calculated directly at q = (1/8, 0, 1/8), where it gave 11i, the lowest mode is 20 cm⁻¹.", "The zone's boundary is listed only where a wave doubles the cell. The softest mode there has 50% of its kinetic energy on As, 32% on O and 18% on Al, and moves the atoms mostly perpendicular to c.", "The displacements are unsettled and may be far off, and the sums at 50 to 200 K are less sure than the rest, since they rest on the longest waves, which the interpolation makes too soft."]}, "run_times": {"this_property": ["r²SCAN+rVV10 single point, 61 runs: from 6 s (10 atoms, 128 k-points) to 3.9 min (80 atoms, 20 k-points) on 4 vCPUs, summing to 51 min.", "r²SCAN+rVV10 single point, 3 runs (80 atoms, 20 k-points): 34 s to 2.1 min each on 16 vCPUs (AMD EPYC), summing to 3.2 min.", "r²SCAN DFPT permittivity and Born charges with their ground state (10 atoms, 81 k-points, further k-points of its own for the field's response): 7 s on 4 vCPUs (AMD EPYC 9R45).", "phonopy, phonon spectrum and thermal properties from given force constants (10 atoms): 5 s on 4 vCPUs (AMD EPYC).", "phonopy, phonon density of states from given force constants (10 atoms): 4 s on 4 vCPUs (AMD EPYC).", "phonopy, phonon dispersion from given force constants (10 atoms): 2 s on 4 vCPUs (AMD EPYC).", "Together these used 4.3 vCPU-hours."]}}